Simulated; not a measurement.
{"formula": "Ca3ReO6", "space_group": "P2_1/c", "property": "dielectric response", "method": {"name": "PBEsol+U (U = 2.5 eV on Re) perturbation theory, at 0 K, in its magnetic order", "program": "dft", "known_error": "In our tests of PBEsol on magnetic insulators, nearly all with a U, the electronic permittivity was typically 17% above the measured one (17 crystals, whose mean errors ran from 5 to 40%), and the static one typically 15% off, mostly too high, and at worst by about 43% (19, many measured at room temperature), but no tested crystal had a moment on a 4d or 5d metal."}, "notes": ["The indices and the reflectance, at normal incidence, hold well below the gap and above the vibrations, and the polarisability is by Clausius and Mossotti's relation. A single permittivity is a mean over directions, and the single index and the reflectance follow from the mean electronic permittivity. The principal indices are listed lowest first, and the birefringence is their spread.", "Tensors have x along a and y in the plane of a and b, and a Born tensor is that of the atom at its site's listed position, with a row for each direction of the field. An element's sites are numbered in the structure's order.", "The listed frequencies are harmonic, at Γ and transverse, with each degenerate set given once. Stability away from Γ wasn't calculated.", "The values leave out spin–orbit coupling.", "The remaining notes are on the crystal's structure and ground state.", "A real form can lie above another if it is made at high pressure or temperature. DFT can also misrank two forms, as r²SCAN puts rutile above anatase, and hcp Co above bcc.", "The magnetic orders were compared without spin–orbit coupling, which is strong on Re, and can change which is lowest.", "r²SCAN can choose the wrong magnetic order, or give one to a crystal that really has none."], "caution": "Some of these results are doubtful; see the notes after them.", "values": {"static_permittivity": 24.4, "electronic_permittivity": 6.58, "ionic_permittivity": 17.8, "refractive_index": 2.57, "principal_refractive_indices": [2.274, 2.633, 2.765], "birefringence": 0.491, "reflectance_below_the_gap": 0.193, "electronic_polarisability_Å3_per_formula_unit": 19.6, "static_permittivity_tensor": [[22.8, 0, 2.1], [0, 21.5, 0], [2.1, 0, 28.9]], "electronic_permittivity_tensor": [[5.94, 0, -1.14], [0, 6.93, 0], [-1.14, 0, 6.88]], "born_charges_e": [{"site": "Ca1", "mean": 2.98, "tensor": [[2.91, -0.33, 0.48], [0.18, 3.15, 0.09], [-0.43, 0.31, 2.87]]}, {"site": "Ca2", "mean": 2.48, "tensor": [[2.62, -0.2, -0.16], [-0.14, 2.51, 0.08], [0.07, 0.37, 2.31]]}, {"site": "Re", "mean": 6.77, "tensor": [[7.2, 0.19, -0.31], [0.18, 6.72, -0.52], [-0.21, -0.11, 6.38]]}, {"site": "O1", "mean": -2.43, "tensor": [[-2.02, -0.08, -0.66], [-0.12, -1.63, 0.6], [-0.64, 0.33, -3.62]]}, {"site": "O2", "mean": -2.5, "tensor": [[-3.36, 1.1, 0.42], [1.14, -2.45, -0.28], [0.43, -0.22, -1.7]]}, {"site": "O3", "mean": -2.42, "tensor": [[-2.28, -0.88, 0.32], [-0.92, -3.36, 0.73], [0.46, 0.67, -1.63]]}], "infrared_active_frequencies_cm-1": [82, 87, 111, 118, 129, 160, 164, 178, 192, 207, 214, 239, 242, 262, 266, 275, 284, 295, 307, 321, 343, 352, 358, 364, 401, 426, 434, 531, 535, 551, 583, 626, 631], "permittivity_that_each_adds": [0.44, 3.02, 0.18, 2.0, 0.33, 0.81, 0.09, 1.47, 0.83, 0.37, 0.01, 0.8, 1.42, 0.26, 0.08, 0.38, 0.03, 0.24, 0.07, 0.01, 0.37, 0.99, 0.53, 0.9, 0.17, 0.08, 0.04, 0.37, 0.54, 0.44, 0.07, 0.38, 0.07], "other_optical_frequencies_cm-1": [117, 125, 130, 177, 183, 202, 207, 242, 250, 254, 275, 282, 351, 362, 411, 421, 434, 455, 539, 569, 578, 632, 745, 785], "highest_polar_longitudinal_frequency_cm-1": 727}, "structure": {"cell": {"a": 5.496, "b": 5.809, "c": 9.677, "beta": 124.21}, "sites": [["Ca", "2a", 0, 0, 0], ["Ca", "4e", 0.2597, 0.0598, 0.7464], ["Re", "2d", 0.5, 0, 0.5], ["O", "4e", 0.1606, 0.0543, 0.2737], ["O", "4e", 0.2641, 0.6701, 0.0464], ["O", "4e", 0.4028, 0.2208, 0.071]], "relaxed_in": "r²SCAN", "starting_structure": "a calculated one from the Materials Project"}, "ground_state": {"method": "r²SCAN", "program": "dft", "energy_above_hull_meV_per_atom": 6, "magnetic_order": "antiferromagnetic", "kind_of_order_is_decided_in_this_method": false}, "notes_on_the_results": {"notes": ["In r²SCAN the gap is under 0.3 eV, so the crystal was relaxed again in PBEsol+U, with a U of 2.5 eV on Re. These results are for that crystal, and the structure that is given is the one from which it began. The new cell is 1.2% smaller, and its gap on the k-mesh is 0.38 eV.", "The k-mesh may be coarse for the vibrations. It wasn't refined further, since a small error in their forces would change the static permittivity by under 4%.", "The least direct gap is only 0.44 eV in PBEsol+U, whose gaps are usually too narrow, so the electronic permittivity and the figures that grow with it may be too large. In our tests r²SCAN's ε∞ was 7% above measurement in GaAs, but 29% in Cu₂O, whose band edge has d states.", "Of the 17.8 that the ions add to the mean permittivity, 3.02 comes from the vibration at 87 cm⁻¹ (kinetic energy 45% Re, 36% O and 19% Ca), 2.00 from that at 118 cm⁻¹ (53% Ca, 25% Re and 22% O) and 1.47 from that at 178 cm⁻¹ (56% Ca, 31% O and 13% Re). The lowest vibration that adds 0.1 or more is at 82 cm⁻¹ (57% Re, 28% O and 15% Ca), and adds 0.44. The polar vibrations' mean frequency, weighted by what each adds and taken over inverse squares, is 146 cm⁻¹.", "The lowest optical vibration's kinetic energy is 57% Re, 28% O and 15% Ca, and the highest one's 100% O.", "With so narrow a gap the electronic permittivity can be far off.", "The structure's symmetry forbids piezoelectricity.", "A separate calculation in HSE06, on the structure that is given, gave a mean electronic permittivity of 4.22. HSE06 was usually the nearer to measurement in our tests on magnets, so this record's electronic permittivity and indices may be too high by more than its known error says. But with so narrow a gap HSE06's can be far off too.", "The remaining notes are on the crystal's structure and ground state.", "The crystal lies 6 meV per atom above another structure of this formula, one from OQMD in space group R-3.", "The magnetic order is undecided, since the lowest states are too close to rank with confidence.", "The gap depends on the order: in r²SCAN and on the same k-points, another state, with a net moment of 1.0 μB per formula unit, has no gap.", "The ground state's band edges weren't searched for again with spin–orbit coupling, so its gap with that may be too wide.", "Without a U, the gap in r²SCAN of a compound with moments on an open d shell can be several times too narrow."]}, "run_times": {"this_property": ["PBEsol+U single point, 4 runs (40 atoms, spin-polarised): from 10 s (24 k-points) to 37 s (80 k-points) on 16 vCPUs (Intel Xeon), summing to 1.7 min.", "PBEsol+U search for the lowest filling of the orbitals (40 atoms, 9 k-points, spin-polarised, light settings): 4.8 min on 4 vCPUs (Intel Xeon).", "PBEsol+U relaxation (40 atoms, 36 k-points, spin-polarised, 7 steps): 49 s on 16 vCPUs (Intel Xeon).", "PBEsol+U single point with band energies, 3 runs (40 atoms, 80 k-points, spin-polarised): from 46 s (bands at 31 k-points) to 2.4 min (bands at 109 k-points) on 16 vCPUs (Intel Xeon), summing to 4.0 min.", "PBEsol+U DFPT Γ-point phonons, permittivity and Born charges with their ground state (40 atoms, 80 k-points, further k-points of its own for the field's response, spin-polarised): 27 min on 16 vCPUs (Intel Xeon).", "Together these used 9.4 vCPU-hours."]}}